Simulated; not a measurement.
{"property": "binding of a point defect to a dislocation", "host": "InP", "host_structure": "zinc-blende", "dislocation": "perfect 60° dislocation", "burgers_vector": "1/2⟨110⟩, 4.18 Å long", "line": "⟨110⟩", "glide_plane": "{111}", "core": "In core", "form": "glide set, with a 5/7 ring and a single period (rings as seen along the line)", "defect": "interstitial H", "series": ["Interstitials at the perfect 60° dislocation (In core) in InP, by defect", "Interstitial H at the dislocations of InP, by dislocation"], "definition": "The defect's energy in the perfect crystal less that at its best place found at the core, each over the same cell without it, so that a positive value means attraction. The defect is defined by the atoms added and removed, and may take any shape. The main value has the Fermi level at the middle of each method's own gap, and on each side the charge that HSE06 makes stable there, among those found. The cores' own bands keep their filling.", "cell": "A periodic cell of 576 atoms, 16.7 Å long along the line, has two straight dislocations of opposite sign. Each lies 20 Å from the nearest other, and the cell was strained to cancel its mean stress, except along the line. They were begun undissociated, and the cell is too small for widely split partials. The two cores are chemically unlike, and can carry opposite charges, which shifts each one's electrostatic potential. One dislocation takes the defect.", "method": "Plane-wave PAW DFT in our DFT code, at 0 K, with no vibrations or spin–orbit coupling. Every run has a cutoff of 330 eV (the middle of its fade, and below the program's default for many elements) and Gaussian smearing of 0.01 eV. r²SCAN relaxed the structures, at its own lattice. The values in HSE06 and a dielectric-dependent r²SCAN hybrid (10.3% exact exchange, which is 1/ε∞ in r²SCAN) are single points on those. Each supercell's energy follows our DFT code's search for lower electronic states, magnetic ones included. The reference is a perfect supercell of 576 atoms with the same length along the line. Forces are under 0.02 eV/Å, at the k-point (¼, ¼, ¼). Charged cells have Kumagai and Oba's correction, with r²SCAN's static permittivity (a mean of 12.7), and the two cells are aligned by the potential at the atoms farthest from the cores. A charge counts only where our own test finds its carriers bound to the defect, and not spread through the cell or along a core. A carrier that only a hybrid's own relaxation would trap is missed.", "search": "At the core the learned potential PET-MAD made 96 relaxations, from unlike hollows and other places and from random leaps. At each charge of the main search another learned potential relaxed 76 starts. DFT relaxed 18 structures: the lowest of those, and at other charges its own lowest and some with a bond opened. The perfect crystal was searched likewise, with 10 in DFT.", "known_errors": "This kind of calculation missed its small check against measurements. In Si, r²SCAN binds neutral O 44% and neutral B 90% more strongly than measured, and neutral Au 53% more weakly, though measurements average over sites. A weaker check of sites, mostly against images of nitride alloys, passed with 9 of 10: in eight cases in GaN, AlN and diamond (four from one experiment) r²SCAN puts the solute on the observed side of the core, as its size alone would, and in GaN it picks the dislocation that gathers more Al, but not the one that gathers more Mg. Binding energies in other hosts, and the charge levels, are unchecked. In 15 repeats, a cell with 1.8 times the atoms changed r²SCAN's binding by 0.025 eV (3%) on average, and by up to 0.08 eV (20%) for a charged dopant in GaAs. In 5, a longer line changed it by 0.016 eV (1%) on average. In 29 random cases, two searches from different seeds, one twice as wide and neither with exchanges of atoms, gave main values within 0.05 eV in 25. For a vacancy and an interstitial in SiC they differed by 0.6 and 0.7 eV (19 and 66%). In 6 cases the energy at some charge differed by over 0.1 eV, so the other charges and the levels are less sure. On 67 bindings in 14 semiconductors, r²SCAN in VASP differed by 0.024 eV (2%) on average, and at most by 0.18 eV (43%), for Cu in InP. That leaves out five in which VASP ended in another spin state, and those in which it gave no value. In 58 tests of r²SCAN, PBEsol and RPBE on small cells, these settings gave forces within 0.5% of those at 600 eV with the default cores.", "doubts": ["A charged defect's binding here includes the electrostatic potential of a charged line, which depends on the distance to the other core, and in a real crystal on its screening."], "charge": {"at_the_core": 1, "in_the_perfect_crystal": 1}, "binding_energy_eV": {"r²SCAN": 0.48, "HSE06": 0.55, "dielectric-dependent r²SCAN hybrid": 0.54}, "agreement": "All find attraction. They span 0.07 eV, or 13% of their mean size.", "by_charge": {"+3": {"r²SCAN at the core": "changes the other dislocation's bonds, probably by passing carriers to it", "r²SCAN in the perfect crystal": "leaves holes in a band"}, "+1": {"r²SCAN at the core": "1 P at 1.43 Å, 0.0 μB", "r²SCAN in the perfect crystal": "1 P at 1.42 Å, 0.0 μB", "binding_eV": {"r²SCAN": 0.48, "HSE06": 0.55}}, "0": {"r²SCAN at the core": "2 In at 1.94–1.98 Å, 1.0 μB", "r²SCAN in the perfect crystal": "1 P at 1.46 Å, 1.0 μB, and metastable, as freeing carriers to a band gains 0.29 eV"}, "−1": {"r²SCAN at the core": "2 In at 1.85–2.01 Å, 0.0 μB", "r²SCAN in the perfect crystal": "4 In at 2.06–2.51 Å, 0.0 μB", "binding_eV": {"r²SCAN": 1.41, "HSE06": 1.41}}, "−3": {"r²SCAN at the core": "leaves electrons in a band", "r²SCAN in the perfect crystal": "not calculated"}}, "charge_levels": {"about": "Transitions between the charges that count, in eV above the perfect crystal's valence edge, so with no shallow, hydrogen-like ones. HSE06 has only the charges that r²SCAN makes stable in or near its gap, at the core or in the crystal. The core's are given only within the window in which the clean core stays neutral, as judged by the clean array's bands and by opening or forming a bond to trap two carriers, with like trials of one.", "r²SCAN": {"crystal's_gap": 1.03, "in_the_perfect_crystal": "none found", "window": [0.22, 0.89], "at_the_core": {"+1/−1": 0.57}, "binding_eV_with_the_Fermi_level_at_the_window's_ends": [0.48, 1.12]}, "HSE06": {"crystal's_gap": 1.36, "in_the_perfect_crystal": {"+1/−1": 1.33}, "window": [0.24, 1.2], "at_the_core": {"+1/−1": 0.9}, "binding_eV_with_the_Fermi_level_at_the_window's_ends": [0.55, 1.15]}}, "by_place": {"about": "r²SCAN's binding at each unlike place that it relaxed, with the charge +1 there and in the perfect crystal.", "columns": ["x from the core's middle (Å)", "y", "the clean site's volume (% over the crystal's)", "nearest atoms", "binding (eV)"], "rows": [[0.9, -3.0, 7.9, "1 P at 1.43 Å", 0.48], [0.0, -3.0, 9.9, "1 P at 1.43 Å", 0.36], [0.3, -4.2, 8.3, "1 P at 1.43 Å", 0.27], [1.0, 0.6, 2.9, "2 In at 1.85–1.92 Å", 0.25], [-4.0, -3.3, 3.8, "1 P at 1.43 Å", 0.24]]}, "structures_in_r²SCAN": {"about": "Of the main states. Atoms are given in Å from the guest, with z along the line, and at the core y normal to {111}. The crystal's nearest neighbours are 2.56 Å apart. An interstitial's clean site is the six nearest atoms of the clean cell. A Löwdin charge depends on its basis, and suits only a comparison of the two places.", "clean_core": {"period_ang": 4.18, "in_8.35_ang_of_line": {"rings_of_3_4_5_or_7_atoms": {"5": 2, "7": 6}, "atoms_without_their_four_usual_neighbours": {"In bonded to 1 In and 2 P": 2, "In bonded to 1 In and 3 P": 2}}, "shortest_and_longest_bonds_ang": {"In–P": [2.48, 2.73], "In–In": [2.75, 2.75]}, "least_and_greatest_bond_angle_deg": [92, 144]}, "at_the_core": {"ang_from_the_core's_middle": 3.1, "side": "away from the extra half-plane (stretched)", "clean_site's_Voronoi_volume_percent_over_the_crystal's": 7.9, "electron's_potential_energy_at_the_clean_site_over_the_far_atoms'_eV": -0.32, "nearest_atoms": "1 P at 1.43 Å", "host_atoms_that_moved_over_0.3_bonds": 1, "Lowdin_charge_e": 0.01, "moment_added_to_the_cell_muB": 0.0, "charge_correction_eV": 0.05, "atoms": ["H 0.00 0.00 0.00", "P -1.31 -0.57 0.06", "In 2.69 0.49 0.56", "In -2.45 0.30 -2.15", "In -2.36 0.34 2.25", "In -0.91 -3.18 0.24", "P 3.10 -0.61 -1.64", "P -0.81 -0.36 -4.03", "P 2.77 2.98 0.78", "In 1.82 0.36 -3.70", "P 3.18 -0.64 2.71", "P 0.37 -3.97 -1.83", "P -0.79 -0.35 4.31", "In 1.70 3.91 -1.31", "P -3.04 2.81 1.78", "In 2.85 -3.21 -1.64"]}, "in_the_perfect_crystal": {"nearest_atoms": "1 P at 1.42 Å", "host_atoms_that_moved_over_0.3_bonds": 0, "Lowdin_charge_e": -0.02, "moment_added_to_the_cell_muB": 0.0, "charge_correction_eV": 0.06, "atoms": ["H 0.00 0.00 0.00", "P 0.66 -0.46 -1.17", "In -1.03 0.73 1.73", "In 0.49 -3.02 -0.90", "In 3.02 0.55 -0.90", "In -0.77 0.55 -3.07", "P 0.50 -0.35 3.38", "P -3.23 -0.35 1.24", "P -0.74 3.16 1.24", "P 1.69 -3.75 1.23", "P 4.10 -0.34 1.23", "P -1.95 -3.75 -0.87", "P 2.89 3.09 -0.87", "P -3.16 -0.34 -2.95", "P -0.73 3.09 -2.95", "In 0.46 -2.93 3.31", "In 2.91 0.55 3.31", "In -3.14 -2.93 1.24", "In 1.71 3.94 1.24", "In -4.37 0.55 -0.88", "In -1.97 3.94 -0.89"]}}, "run_times": ["r²SCAN relaxation of the host alone in the dipole's cell, with a search for lower electronic states, in our DFT code (576 atoms): 53 s on one H200.", "a search of a defect's sites and shapes, with the learned potential PET-MAD, 2 runs (576 atoms): 262 to 381 s each on 16 vCPUs (AMD EPYC, Intel Xeon).", "r²SCAN relaxation of the defect in the dipole's cell, with a search for lower electronic states, in our DFT code, 18 runs (577 atoms): 51 to 416 s each on one H100.", "relaxations with a learned potential, and not DFT, 10 runs (577 atoms): 15 to 22 s each on one shared H100.", "r²SCAN relaxation of the host after the guest has left, in the dipole's cell, with a search for lower electronic states, in our DFT code, 2 runs (576 atoms): 55 to 57 s each on one H100.", "HSE06 single point of the defect in the dipole's cell, with a search for lower electronic states, in our DFT code, 3 runs (577 atoms): 121 to 124 s each on one H100.", "HSE06 single point of the host alone in the dipole's cell, with a search for lower electronic states, in our DFT code (576 atoms): 116 s on one H100.", "r²SCAN relaxation of carriers that the clean core traps, in the dipole's cell, with a search for lower electronic states, in our DFT code, 6 runs (576 atoms): 145 to 476 s each on one H100.", "HSE06 single point of carriers that the clean core traps, in the dipole's cell, with a search for lower electronic states, in our DFT code, 3 runs (576 atoms): 125 to 128 s each on one H100.", "dielectric-dependent r²SCAN hybrid single point of the defect in the dipole's cell, with a search for lower electronic states, in our DFT code (577 atoms): 160 s on one H100.", "dielectric-dependent r²SCAN hybrid single point of the host alone in the dipole's cell, with a search for lower electronic states, in our DFT code (576 atoms): 153 s on one H100.", "r²SCAN relaxation of the host alone in the perfect supercell, with a search for lower electronic states, in our DFT code (576 atoms): 46 s on one H100.", "r²SCAN relaxation of the defect in the perfect supercell, with a search for lower electronic states, in our DFT code, 3 runs (577 atoms): 55 to 107 s each on one H100.", "r²SCAN relaxation of the defect in the perfect supercell, with a search for lower electronic states, in our DFT code, 7 runs (577 atoms): 47 to 92 s each on one H200.", "HSE06 single point of the defect in the perfect supercell, with a search for lower electronic states, in our DFT code (577 atoms): 110 s on one H200.", "HSE06 single point of the host alone in the perfect supercell, with a search for lower electronic states, in our DFT code (576 atoms): 111 s on one H200.", "HSE06 single point of the defect in the perfect supercell, with a search for lower electronic states, in our DFT code (577 atoms): 122 s on one H100.", "dielectric-dependent r²SCAN hybrid single point of the defect in the perfect supercell, with a search for lower electronic states, in our DFT code (577 atoms): 163 s on one H100.", "dielectric-dependent r²SCAN hybrid single point of the host alone in the perfect supercell, with a search for lower electronic states, in our DFT code (576 atoms): 148 s on one H200."]}